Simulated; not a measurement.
{"formula": "Na3Tl3CdCl8", "space_group": "R-3m", "property": "electric field gradients and quadrupole couplings", "method": {"name": "r²SCAN+rVV10", "program": "dft", "known_error": "In our tests on 74 crystals, 83 quadrupole couplings of various elements lay typically 10% from the measured ones, and within 25% four times in five, though small ones can be far off."}, "notes": ["The gradients are for atoms at rest. Vzz is the tensor's principal value of largest size. A coupling is the size of eQVzz/h, for the isotope's tabulated quadrupole moment Q (Stone, IAEA, INDC(NDS)-0833, 2021). A site's number counts its element's sites in the structure's order.", "Spin–orbit coupling is left out, which can move the gradients at and beside Tl. In our tests it moved some heavy elements' by next to nothing, and Bi's in Bi₂Se₃ by over half.", "We haven't compared a gradient at Tl with measurement, so the known error doesn't cover it.", "The remaining notes are on the crystal's structure and ground state.", "Without spin–orbit coupling, the gap in r²SCAN+rVV10 of a halide of Tl or Pb is typically about 10% too narrow.", "With spin–orbit coupling a gap in r²SCAN+rVV10 is usually too narrow, so it needn't be nearer the real one than the gap without."], "structure": {"cell": {"a": 8.033, "c": 22.168}, "sites": [["Na", "9d", 0.5, 0, 0.5], ["Tl", "9e", 0.5, 0, 0], ["Cd", "3b", 0, 0, 0.5], ["Cl", "6c", 0, 0, 0.2361], ["Cl", "18h", 0.1584, 0.8416, 0.5667]], "relaxed_in": "r²SCAN+rVV10", "starting_structure": "a calculated one from the Alexandria database"}, "values": {"sites": {"Na": {"Vzz_1e21_V_per_m2": 0.25, "asymmetry": 0.07, "isotope": "23Na", "quadrupole_coupling_size_MHz": 0.618, "highest_NQR_line_MHz": 0.309}, "Tl": {"Vzz_1e21_V_per_m2": -8.64, "asymmetry": 0.26}, "Cd": {"Vzz_1e21_V_per_m2": 0.96, "asymmetry": 0.0}, "Cl1": {"Vzz_1e21_V_per_m2": 1.46, "asymmetry": 0.0, "Vzz_axis": "along c", "isotope": "35Cl", "quadrupole_coupling_size_MHz": 2.87, "highest_NQR_line_MHz": 1.44}, "Cl2": {"Vzz_1e21_V_per_m2": 4.18, "asymmetry": 0.36, "Vzz_axis": "towards a neighbouring Cd", "isotope": "35Cl", "quadrupole_coupling_size_MHz": 8.27, "highest_NQR_line_MHz": 4.22}}}, "ground_state": {"method": "r²SCAN+rVV10", "program": "dft", "energy_above_hull_meV_per_atom": 37, "magnetic_order": "none"}, "notes_on_the_results": {"notes": ["By Löwdin's projections, Cl1's p orbital along the axis of Vzz holds 1.85 electrons, and the two across it 1.88 each on average; Cl2's p orbital along the axis of Vzz holds 1.86 electrons, and the two across it 1.88 each on average. These counts move charge from anions to cations, so they compare only between sites with like neighbours, and to about 0.03 electron. In our tests an imbalance of under 0.2 electron followed the gradient poorly."]}, "run_times": {"this_property": ["r²SCAN+rVV10 single point with electric field gradients (15 atoms, 100 k-points): 28 s on 4 vCPUs (Intel Xeon).", "r²SCAN+rVV10 single point (15 atoms, 100 k-points): 30 s on 4 vCPUs (Intel Xeon).", "Together these used 3.9 vCPU-minutes."]}}